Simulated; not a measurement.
{"material": "Gd₃Si₅ on diamond(110)", "family": "contacts to diamond", "design": {"semiconductor": "diamond", "face": "(110)", "contact": "Gd3Si5", "termination": null}, "name": "Gd₃Si₅ on diamond(110)", "semiconductor": "diamond", "semiconductor_face": "(110)", "contact": "Gd3Si5", "contact_structure": "AlB₂ type with ordered vacancies", "contact_space_group": "P-62m", "spin": "none, so any magnetic order is left out", "terminating_element": null, "segregated_element": null, "method": "Periodic cells of alternating semiconductor and contact, each with two interfaces and its own orientation of the contact, which takes the strain. The learned potential PET-MAD chose each cell's endings and arrangement. Our DFT code then relaxed all but the semiconductor's middle in r²SCAN (PAW, 480 eV). A barrier joins r²SCAN's Fermi level to the bulk's HSE06 band edges through the electrostatic potential in that middle, with spin–orbit coupling in the valence edge. It and the interface energy are means of the cell's two interfaces. The interface energy is against the bulk semiconductor and the strained contact, whose strain energy is the learned potential's, at the chemical potentials given, which are in the middle of any range that is left free, and against the pure element for any added atoms. That with no reservoir has each cell at the potentials that favour it least, of those that the two crystals allow. A relaxation has settled once its forces are under 0.12 eV/Å and the next step promises under 0.03 eV, or once they are under 0.35 eV/Å and two steps have gained under 0.03 eV.", "check_against_measurements": {"summary": "This method failed its comparison with measurements on such contacts. Against published hole barriers of 38 contacts on bare or terminated diamond, it was 0.62 eV off (root mean square), and 0.31 eV too high on average. The difference between two contacts or terminations was 0.66 eV off, which ties with the 0.67 eV of predicting none. Compounds and interface energies are unchecked. That comparison came before terminated faces were made to keep their order, and a rerun of most of those cases was no better. The calculated gap is 5.30 eV, against a measured 5.47 (as quoted by Baumann and Nemanich, Journal of Applied Physics 83, 2072, 1998). So these values are this method's, and aren't known to be a real contact's.", "properties": {}}, "known_limit": "Where our DFT code holds a lanthanide's 4f shell in the core, it uses pslibrary's PAW files with an added f projector. That projector was set by agreement with VASP, so a repeat in VASP isn't wholly independent.", "notes": ["the 4f electrons of Gd are held in the core, as for a trivalent atom", "every interface is clean and at 0 K; the search lets the outer 3 to 4 Å of each crystal mix, which for a reactive metal can take up most or all of the contact, as that may be only 11 Å thick", "the search is short and can miss the lowest arrangement, and the barriers have no image lowering or band bending", "the k-mesh is shifted to leave out the zone's centre, so states at a band's very edge aren't sampled; a negative barrier means that the Fermi level lies in the band, and its size is rough", "VASP supplied the band edges' small steps from the k-mesh to the true extrema, and the spin–orbit shift", "the learned potential was given Y in place of Gd"], "electron_barrier_eV": 4.26, "hole_barrier_eV": 1.04, "hse06_band_gap_eV": 5.3, "interface_energy_J_per_m2": 3.47, "interface_energy_with_no_reservoir_J_per_m2": 3.52, "values_are": "means over the cells", "cells_without_a_result": 0, "barrier_standard_error_eV": 0.13, "barrier_standard_error_is": "from these cells' scatter", "chemical_potentials_against_the_elements_eV": {"C": 0.0, "Gd": -0.98, "Si": -0.59}, "cells": [{"contact_face": "(11-20)", "contact_strains_percent": [6.3, 4.3], "area_angstrom2": 53.8, "formula": "C156Gd12Si19", "electron_barrier_eV": 4.13, "hole_barrier_eV": 1.17, "interface_energy_J_per_m2": 3.33, "k_mesh": [6, 2, 1], "largest_force_eV_per_angstrom": 0.287, "relaxation_settled": true, "thickest_mixed_layer_angstrom": 0.0, "contact_atoms": 31, "contact_atoms_over_3.6_angstrom_from_the_semiconductors": 17, "structure_from_the_learned_potential": {"lattice_angstrom": [[2.518, 3.561, 0.0], [-10.071, 7.121, 0.0], [0.933, -1.901, 29.128]], "species": ["Si", "Si", "Si", "Si", "Gd", "Gd", "Gd", "Si", "Si", "C", "C", "C", "C", "C", "C", "C", "C", "C", "C", "C", "C", "C", "C", "C", "C", "C", "C", "C", "C", "C", "C", "C", "C", "C", "C", "C", "C", "C", "C", "C", "C", "C", "C", "C", "C", "C", "C", "C", "C", "C", "C", "C", "C", "C", "C", "C", "C", "C", "C", "C", "C", "C", "C", "C", "C", "C", "C", "C", "C", "C", "C", "C", "C", "C", "C", "C", "C", "C", "C", "C", "C", "C", "C", "C", "C", "C", "C", "C", "C", "C", "C", "C", "C", "C", "C", "C", "C", "C", "C", "C", "C", "C", "C", "C", "C", "C", "C", "C", "C", "C", "C", "C", "C", "C", "C", "C", "C", "C", "C", "C", "C", "C", "C", "C", "C", "C", "C", "C", "C", "C", "C", "C", "C", "C", "C", "C", "C", "C", "C", "C", "C", "C", "C", "C", "C", "C", "C", "C", "C", "C", "C", "C", "C", "C", "C", "C", "C", "C", "C", "C", "C", "C", "C", "C", "C", "Si", "Si", "Gd", "Gd", "Gd", "Si", "Si", "Si", "Si", "Si", "Gd", "Gd", "Gd", "Si", "Si", "Si", "Si", "Si", "Gd", "Gd", "Gd", "Si"], "cartesian_positions_angstrom": [[0.045, 1.237, -12.327], [-1.713, 2.764, -11.568], [-4.76, 4.994, -11.533], [-8.124, 7.168, -11.39], [-5.291, 7.996, -10.567], [-1.966, 5.674, -10.216], [1.694, 2.637, -10.098], [-1.32, 2.458, -9.319], [-5.03, 5.412, -9.315], [-6.302, 7.978, -8.238], [-8.807, 8.007, -8.215], [-5.043, 7.104, -8.213], [-2.475, 3.593, -8.203], [1.26, 4.433, -8.204], [-3.821, 4.38, -8.198], [-3.735, 7.943, -8.185], [-0.047, 3.586, -8.179], [0.019, 0.052, -8.166], [-2.522, 7.024, -8.151], [-1.257, 4.497, -8.156], [-7.56, 7.272, -8.088], [-7.548, 6.21, -6.987], [-6.282, 8.92, -6.969], [-7.541, 9.81, -6.955], [-8.798, 8.943, -6.935], [-6.294, 5.332, -6.936], [0.002, 2.669, -6.921], [-5.02, 6.2, -6.915], [-2.524, 2.68, -6.898], [-2.515, 6.184, -6.907], [-1.249, 5.344, -6.904], [-3.768, 5.303, -6.907], [-1.274, 1.792, -6.897], [-6.286, 8.012, -5.685], [-7.546, 7.13, -5.683], [-10.054, 7.121, -5.671], [-3.775, 8.003, -5.67], [1.274, 4.448, -5.658], [-8.8, 8.021, -5.68], [-5.031, 7.116, -5.672], [-3.78, 4.432, -5.654], [-2.509, 3.569, -5.652], [-2.521, 7.102, -5.654], [-1.244, 4.45, -5.644], [0.015, 3.562, -5.655], [-6.293, 8.904, -4.414], [-8.808, 8.902, -4.408], [-1.257, 1.777, -4.402], [-3.777, 5.331, -4.402], [-7.55, 9.796, -4.41], [-6.293, 5.335, -4.41], [-7.547, 6.23, -4.417], [-2.513, 2.671, -4.399], [-1.255, 5.341, -4.395], [-2.521, 6.223, -4.394], [-5.034, 6.225, -4.404], [0.0, 2.669, -4.4], [-7.553, 7.121, -3.147], [-6.294, 8.011, -3.147], [-2.518, 7.121, -3.147], [-3.777, 4.451, -3.147], [-5.036, 7.121, -3.147], [-3.777, 8.011, -3.147], [-2.518, 3.561, -3.147], [-1.259, 4.451, -3.147], [-7.553, 10.682, -3.147], [-8.812, 8.011, -3.147], [0.0, 3.561, -3.147], [-1.259, 0.89, -3.147], [-6.294, 8.902, -1.888], [-7.553, 6.231, -1.888], [-3.777, 5.341, -1.888], [-2.518, 6.231, -1.888], [-6.294, 5.341, -1.888], [-5.036, 6.231, -1.888], [-1.259, 5.341, -1.888], [-2.518, 2.67, -1.888], [-8.812, 8.902, -1.888], [-7.553, 9.792, -1.888], [-1.259, 1.78, -1.888], [0.0, 2.67, -1.888], [-7.553, 7.121, -0.629], [-6.294, 8.011, -0.629], [-2.518, 7.121, -0.629], [-3.777, 4.451, -0.629], [-5.036, 7.121, -0.629], [-3.777, 8.011, -0.629], [-2.518, 3.561, -0.629], [-1.259, 4.451, -0.629], [-7.553, 10.682, -0.629], [-8.812, 8.011, -0.629], [0.0, 3.561, -0.629], [1.259, 4.451, -0.629], [-6.294, 8.902, 0.629], [-7.553, 6.231, 0.629], [-3.777, 5.341, 0.629], [-2.518, 6.231, 0.629], [-6.294, 5.341, 0.629], [-5.036, 6.231, 0.629], [-1.259, 5.341, 0.629], [-2.518, 2.67, 0.629], [-8.812, 8.902, 0.629], [-7.553, 9.792, 0.629], [-1.259, 1.78, 0.629], [0.0, 2.67, 0.629], [-7.553, 7.121, 1.888], [-6.294, 8.011, 1.888], [-2.518, 7.121, 1.888], [-3.777, 4.451, 1.888], [-5.036, 7.121, 1.888], [-3.777, 8.011, 1.888], [-2.518, 3.561, 1.888], [-1.259, 4.451, 1.888], [-7.553, 10.682, 1.888], [-8.812, 8.011, 1.888], [0.0, 3.561, 1.888], [1.259, 4.451, 1.888], [-6.294, 8.902, 3.147], [-7.553, 6.231, 3.147], [-3.777, 5.341, 3.147], [-2.518, 6.231, 3.147], [-6.294, 5.341, 3.147], [-5.036, 6.231, 3.147], [-1.259, 5.341, 3.147], [-2.518, 2.67, 3.147], [-8.812, 8.902, 3.147], [-7.553, 9.792, 3.147], [-1.259, 1.78, 3.147], [0.0, 2.67, 3.147], [-0.01, 3.554, 4.398], [0.004, 0.014, 4.395], [-1.261, 4.452, 4.399], [1.252, 4.444, 4.396], [-8.807, 8.024, 4.4], [-7.553, 7.123, 4.407], [-2.519, 3.565, 4.402], [-6.298, 8.013, 4.409], [-5.04, 3.55, 4.417], [-3.786, 4.45, 4.409], [-5.044, 7.113, 4.424], [-3.782, 7.996, 4.412], [-2.505, 2.658, 5.639], [-1.256, 1.764, 5.649], [-7.564, 9.823, 5.649], [-0.006, 2.651, 5.65], [-6.307, 8.93, 5.653], [1.26, 1.812, 5.654], [-1.26, 5.339, 5.668], [-7.546, 6.24, 5.676], [-2.525, 6.198, 5.684], [-3.774, 5.319, 5.702], [-5.037, 6.204, 5.705], [-6.293, 5.359, 5.715], [-3.77, 7.863, 6.828], [-8.806, 8.104, 6.903], [-0.005, 3.501, 6.898], [-7.593, 7.192, 6.922], [-3.794, 4.389, 6.921], [-1.209, 4.415, 6.918], [-2.516, 3.565, 6.951], [-6.279, 8.025, 6.942], [0.045, 0.07, 6.935], [-5.043, 3.563, 6.964], [1.208, 4.408, 6.947], [-5.026, 7.149, 6.953], [-2.44, 1.976, 8.07], [-6.304, 9.712, 8.061], [-2.878, 5.268, 8.893], [0.721, 2.339, 8.978], [-5.988, 7.066, 9.232], [-5.624, 4.333, 10.095], [-9.209, 6.656, 10.28], [-2.002, 1.656, 10.306], [-3.807, 3.12, 11.141], [-7.362, 5.389, 11.312], [-4.306, 6.025, 12.327], [-1.059, 3.711, 12.375], [-7.688, 8.31, 12.347], [-0.612, 0.683, 13.129], [-7.153, 5.287, 13.637], [-3.994, 3.121, 13.502], [-2.211, 1.854, 14.628], [-9.023, 6.63, 14.443], [0.702, 2.432, 15.486], [-6.145, 7.211, 15.616], [-2.621, 4.843, 15.539], [-5.586, 4.247, 16.195]]}, "structure_relaxed_in_r2scan": {"lattice_angstrom": [[2.518, 3.561, 0.0], [-10.071, 7.121, 0.0], [0.726, -1.805, 29.46]], "species": ["Si", "Si", "Si", "Si", "Gd", "Gd", "Gd", "Si", "Si", "C", "C", "C", "C", "C", "C", "C", "C", "C", "C", "C", "C", "C", "C", "C", "C", "C", "C", "C", "C", "C", "C", "C", "C", "C", "C", "C", "C", "C", "C", "C", "C", "C", "C", "C", "C", "C", "C", "C", "C", "C", "C", "C", "C", "C", "C", "C", "C", "C", "C", "C", "C", "C", "C", "C", "C", "C", "C", "C", "C", "C", "C", "C", "C", "C", "C", "C", "C", "C", "C", "C", "C", "C", "C", "C", "C", "C", "C", "C", "C", "C", "C", "C", "C", "C", "C", "C", "C", "C", "C", "C", "C", "C", "C", "C", "C", "C", "C", "C", "C", "C", "C", "C", "C", "C", "C", "C", "C", "C", "C", "C", "C", "C", "C", "C", "C", "C", "C", "C", "C", "C", "C", "C", "C", "C", "C", "C", "C", "C", "C", "C", "C", "C", "C", "C", "C", "C", "C", "C", "C", "C", "C", "C", "C", "C", "C", "C", "C", "C", "C", "C", "C", "C", "C", "C", "C", "Si", "Si", "Gd", "Gd", "Gd", "Si", "Si", "Si", "Si", "Si", "Gd", "Gd", "Gd", "Si", "Si", "Si", "Si", "Si", "Gd", "Gd", "Gd", "Si"], "cartesian_positions_angstrom": [[0.225, 1.241, -12.495], [-1.53, 2.622, -11.609], [-4.763, 5.046, -11.58], [-8.016, 7.19, -11.469], [-5.192, 8.012, -10.562], [-1.901, 5.649, -10.228], [1.699, 2.755, -10.154], [-1.271, 2.458, -9.32], [-5.014, 5.406, -9.318], [-6.308, 7.99, -8.223], [-8.814, 7.978, -8.222], [-5.047, 7.111, -8.202], [-2.472, 3.589, -8.205], [1.263, 4.446, -8.177], [-3.81, 4.396, -8.198], [-3.744, 7.949, -8.194], [-0.042, 3.592, -8.18], [0.015, 0.059, -8.133], [-2.518, 7.031, -8.174], [-1.255, 4.506, -8.156], [-7.566, 7.27, -8.058], [-7.547, 6.21, -6.985], [-6.288, 8.926, -6.97], [-7.549, 9.807, -6.944], [-8.804, 8.943, -6.944], [-6.295, 5.324, -6.943], [-0.001, 2.676, -6.925], [-5.029, 6.211, -6.92], [-2.528, 2.684, -6.911], [-2.522, 6.201, -6.913], [-1.26, 5.354, -6.909], [-3.77, 5.31, -6.914], [-1.274, 1.794, -6.894], [-6.289, 8.025, -5.683], [-7.546, 7.142, -5.682], [-10.059, 7.132, -5.666], [-3.782, 8.007, -5.669], [1.26, 4.449, -5.656], [-8.803, 8.024, -5.683], [-5.039, 7.121, -5.672], [-3.78, 4.438, -5.656], [-2.514, 3.568, -5.657], [-2.526, 7.114, -5.663], [-1.253, 4.455, -5.655], [0.002, 3.562, -5.657], [-6.289, 8.912, -4.41], [-8.805, 8.908, -4.407], [-1.256, 1.782, -4.4], [-3.775, 5.339, -4.402], [-7.548, 9.799, -4.412], [-6.297, 5.342, -4.409], [-7.548, 6.238, -4.422], [-2.517, 2.67, -4.402], [-1.258, 5.34, -4.4], [-2.519, 6.232, -4.404], [-5.035, 6.228, -4.408], [0.004, 2.669, -4.404], [-7.553, 7.121, -3.147], [-6.294, 8.011, -3.147], [-2.518, 7.121, -3.147], [-3.777, 4.451, -3.147], [-5.036, 7.121, -3.147], [-3.777, 8.011, -3.147], [-2.518, 3.561, -3.147], [-1.259, 4.451, -3.147], [-7.553, 10.682, -3.147], [-8.812, 8.011, -3.147], [0.0, 3.561, -3.147], [-1.259, 0.89, -3.147], [-6.294, 8.902, -1.888], [-7.553, 6.231, -1.888], [-3.777, 5.341, -1.888], [-2.518, 6.231, -1.888], [-6.294, 5.341, -1.888], [-5.036, 6.231, -1.888], [-1.259, 5.341, -1.888], [-2.518, 2.67, -1.888], [-8.812, 8.902, -1.888], [-7.553, 9.792, -1.888], [-1.259, 1.78, -1.888], [0.0, 2.67, -1.888], [-7.553, 7.121, -0.629], [-6.294, 8.011, -0.629], [-2.518, 7.121, -0.629], [-3.777, 4.451, -0.629], [-5.036, 7.121, -0.629], [-3.777, 8.011, -0.629], [-2.518, 3.561, -0.629], [-1.259, 4.451, -0.629], [-7.553, 10.682, -0.629], [-8.812, 8.011, -0.629], [0.0, 3.561, -0.629], [1.259, 4.451, -0.629], [-6.294, 8.902, 0.629], [-7.553, 6.231, 0.629], [-3.777, 5.341, 0.629], [-2.518, 6.231, 0.629], [-6.294, 5.341, 0.629], [-5.036, 6.231, 0.629], [-1.259, 5.341, 0.629], [-2.518, 2.67, 0.629], [-8.812, 8.902, 0.629], [-7.553, 9.792, 0.629], [-1.259, 1.78, 0.629], [0.0, 2.67, 0.629], [-7.553, 7.121, 1.888], [-6.294, 8.011, 1.888], [-2.518, 7.121, 1.888], [-3.777, 4.451, 1.888], [-5.036, 7.121, 1.888], [-3.777, 8.011, 1.888], [-2.518, 3.561, 1.888], [-1.259, 4.451, 1.888], [-7.553, 10.682, 1.888], [-8.812, 8.011, 1.888], [0.0, 3.561, 1.888], [1.259, 4.451, 1.888], [-6.294, 8.902, 3.147], [-7.553, 6.231, 3.147], [-3.777, 5.341, 3.147], [-2.518, 6.231, 3.147], [-6.294, 5.341, 3.147], [-5.036, 6.231, 3.147], [-1.259, 5.341, 3.147], [-2.518, 2.67, 3.147], [-8.812, 8.902, 3.147], [-7.553, 9.792, 3.147], [-1.259, 1.78, 3.147], [0.0, 2.67, 3.147], [-0.008, 3.556, 4.398], [0.004, 0.009, 4.4], [-1.263, 4.45, 4.402], [1.256, 4.44, 4.397], [-8.808, 8.02, 4.403], [-7.553, 7.126, 4.41], [-2.521, 3.566, 4.397], [-6.296, 8.012, 4.411], [-5.044, 3.557, 4.422], [-3.786, 4.449, 4.406], [-5.04, 7.115, 4.425], [-3.785, 8.0, 4.414], [-2.506, 2.661, 5.636], [-1.258, 1.762, 5.651], [-7.566, 9.817, 5.656], [-0.008, 2.652, 5.65], [-6.304, 8.922, 5.66], [1.256, 1.806, 5.657], [-1.257, 5.336, 5.669], [-7.555, 6.245, 5.68], [-2.524, 6.193, 5.684], [-3.781, 5.329, 5.69], [-5.041, 6.21, 5.708], [-6.3, 5.365, 5.722], [-3.769, 7.867, 6.796], [-8.82, 8.098, 6.918], [-0.007, 3.502, 6.894], [-7.593, 7.182, 6.934], [-3.796, 4.394, 6.881], [-1.218, 4.418, 6.922], [-2.525, 3.571, 6.919], [-6.291, 8.02, 6.937], [0.026, 0.049, 6.942], [-5.039, 3.596, 6.959], [1.209, 4.42, 6.946], [-5.027, 7.15, 6.95], [-2.498, 1.99, 8.056], [-6.316, 9.721, 8.062], [-2.898, 5.167, 8.949], [0.657, 2.37, 8.981], [-6.098, 7.097, 9.275], [-5.738, 4.324, 10.185], [-9.18, 6.608, 10.314], [-2.238, 1.846, 10.34], [-3.979, 3.183, 11.322], [-7.417, 5.409, 11.433], [-4.45, 6.074, 12.465], [-1.187, 3.798, 12.504], [-7.739, 8.331, 12.473], [-0.717, 0.751, 13.242], [-7.322, 5.376, 13.766], [-4.047, 3.136, 13.674], [-2.276, 1.868, 14.811], [-9.167, 6.702, 14.609], [0.638, 2.424, 15.693], [-6.277, 7.315, 15.82], [-2.739, 4.922, 15.785], [-5.716, 4.349, 16.43]]}}, {"contact_face": "(10-11)", "contact_strains_percent": [6.3, 5.6], "area_angstrom2": 53.8, "formula": "C169Gd11Si18", "electron_barrier_eV": 4.39, "hole_barrier_eV": 0.9, "interface_energy_J_per_m2": 3.6, "rough_electron_barriers_at_the_semiconductors_upper_and_lower_faces_from_the_field_in_its_middle_eV": [4.29, 4.5], "k_mesh": [4, 4, 1], "largest_force_eV_per_angstrom": 0.183, "relaxation_settled": true, "thickest_mixed_layer_angstrom": 0.1, "contact_atoms": 29, "contact_atoms_over_3.6_angstrom_from_the_semiconductors": 17, "structure_from_the_learned_potential": {"lattice_angstrom": [[0.0, 7.121, 0.0], [-7.553, -3.561, 0.0], [-1.428, 2.138, 30.212]], "species": ["Gd", "Si", "Gd", "Si", "Gd", "Gd", "Si", "Si", "Si", "C", "C", "C", "C", "C", "C", "C", "C", "C", "C", "C", "C", "C", "C", "C", "C", "C", "C", "C", "C", "C", "C", "C", "C", "C", "C", "C", "C", "C", "C", "C", "C", "C", "C", "C", "C", "C", "C", "C", "C", "C", "C", "C", "C", "C", "C", "C", "C", "C", "C", "C", "C", "C", "C", "C", "C", "C", "C", "C", "C", "C", "C", "C", "C", "C", "C", "C", "C", "C", "C", "C", "C", "C", "C", "C", "C", "C", "C", "C", "C", "C", "C", "C", "C", "C", "C", "C", "C", "C", "C", "C", "C", "C", "C", "C", "C", "C", "C", "C", "C", "C", "C", "C", "C", "C", "C", "C", "C", "C", "C", "C", "C", "C", "C", "C", "C", "C", "C", "C", "C", "C", "C", "C", "C", "C", "C", "C", "C", "C", "C", "C", "C", "C", "C", "C", "C", "C", "C", "C", "C", "C", "C", "C", "C", "C", "C", "C", "C", "C", "C", "C", "C", "C", "C", "C", "C", "C", "C", "C", "C", "C", "C", "C", "C", "C", "C", "C", "C", "Si", "Si", "Si", "C", "Gd", "Gd", "Si", "Gd", "Si", "Si", "Gd", "Si", "Si", "Gd", "Si", "Gd", "Si", "Si", "Gd", "Si", "Si"], "cartesian_positions_angstrom": [[-2.019, 2.792, -11.376], [-4.987, 1.93, -10.896], [-0.613, 6.422, -10.612], [-3.443, 0.182, -10.23], [-6.424, 0.128, -8.932], [-4.705, 4.149, -8.924], [-1.686, 3.942, -8.309], [-0.094, 0.658, -8.124], [-3.611, 0.244, -8.012], [-6.29, 1.79, -6.996], [-6.34, -1.721, -6.984], [-5.035, 2.646, -7.011], [-4.989, -0.925, -6.971], [-2.445, 2.627, -6.97], [-1.308, 5.372, -6.978], [-0.003, 6.216, -6.961], [-3.754, 1.802, -6.972], [-0.025, 2.72, -6.881], [-2.58, -0.896, -6.894], [-1.19, 1.755, -6.883], [-3.776, 5.291, -6.898], [-6.289, 0.899, -5.702], [-6.295, -2.682, -5.691], [-5.036, 3.539, -5.715], [-7.552, 0.044, -5.669], [-5.036, 0.016, -5.674], [-2.497, 3.539, -5.679], [-3.772, 4.407, -5.685], [-1.273, 4.464, -5.676], [-1.249, 0.867, -5.641], [-0.003, 7.103, -5.65], [-3.761, 0.898, -5.647], [-2.515, 0.003, -5.639], [-6.292, -1.784, -4.421], [-5.034, -0.892, -4.413], [-1.264, 5.341, -4.41], [-6.294, 1.776, -4.415], [0.006, 2.683, -4.403], [-3.776, -1.797, -4.409], [-2.513, 2.663, -4.41], [-5.044, 2.67, -4.415], [-1.25, 1.782, -4.404], [-3.781, 1.786, -4.408], [0.004, 6.222, -4.398], [-2.524, -0.893, -4.398], [0.0, 0.0, -3.147], [-1.259, 4.451, -3.147], [0.0, 3.561, -3.147], [-1.259, 0.89, -3.147], [-5.036, 3.561, -3.147], [-6.294, 0.89, -3.147], [-5.036, 0.0, -3.147], [-6.294, -2.67, -3.147], [-2.518, 3.561, -3.147], [-3.777, 0.89, -3.147], [-2.518, 0.0, -3.147], [-3.777, 4.451, -3.147], [-6.294, -1.78, -1.888], [0.0, 6.231, -1.888], [-6.294, 1.78, -1.888], [0.0, 2.67, -1.888], [-3.777, -1.78, -1.888], [-5.036, 2.67, -1.888], [-3.777, 1.78, -1.888], [-5.036, -0.89, -1.888], [-1.259, 5.341, -1.888], [-2.518, 2.67, -1.888], [-1.259, 1.78, -1.888], [-2.518, -0.89, -1.888], [-5.036, 0.0, -0.629], [-6.294, -2.67, -0.629], [-5.036, 3.561, -0.629], [-6.294, 0.89, -0.629], [-2.518, 0.0, -0.629], [-3.777, 4.451, -0.629], [-2.518, 3.561, -0.629], [-3.777, 0.89, -0.629], [0.0, 0.0, -0.629], [-1.259, 4.451, -0.629], [0.0, 3.561, -0.629], [-1.259, 0.89, -0.629], [-3.777, 1.78, 0.629], [-5.036, -0.89, 0.629], [-3.777, -1.78, 0.629], [-5.036, 2.67, 0.629], [-1.259, 1.78, 0.629], [-2.518, -0.89, 0.629], [-1.259, 5.341, 0.629], [-2.518, 2.67, 0.629], [-6.294, -1.78, 0.629], [-7.553, 2.67, 0.629], [-6.294, 1.78, 0.629], [-7.553, -0.89, 0.629], [-2.518, 3.561, 1.888], [-3.777, 0.89, 1.888], [-2.518, 0.0, 1.888], [-3.777, 4.451, 1.888], [0.0, 3.561, 1.888], [-1.259, 0.89, 1.888], [0.0, 0.0, 1.888], [-1.259, 4.451, 1.888], [-5.036, 0.0, 1.888], [-6.294, -2.67, 1.888], [-5.036, 3.561, 1.888], [-6.294, 0.89, 1.888], [-1.259, 5.341, 3.147], [-2.518, 2.67, 3.147], [-1.259, 1.78, 3.147], [-2.518, -0.89, 3.147], [-6.294, 1.78, 3.147], [-7.553, -0.89, 3.147], [-6.294, -1.78, 3.147], [-7.553, 2.67, 3.147], [-3.777, 1.78, 3.147], [-5.036, -0.89, 3.147], [-3.777, -1.78, 3.147], [-5.036, 2.67, 3.147], [-3.776, 0.89, 4.398], [-3.775, 4.453, 4.401], [-5.036, 3.565, 4.4], [-6.295, 0.89, 4.406], [-2.52, -0.001, 4.405], [-2.517, 3.565, 4.402], [-1.259, 0.888, 4.405], [-1.254, 4.448, 4.414], [-6.297, -2.668, 4.411], [-7.55, -0.001, 4.411], [0.001, 0.001, 4.409], [-5.035, 0.002, 4.401], [-3.777, 1.783, 5.652], [-3.778, 5.346, 5.658], [-6.292, 1.783, 5.661], [-5.036, 2.678, 5.66], [-2.513, -0.891, 5.663], [-2.514, 2.673, 5.657], [-7.551, -0.886, 5.675], [-1.254, 5.346, 5.671], [-6.298, -1.775, 5.668], [-1.252, 1.785, 5.658], [-5.041, -0.889, 5.654], [0.004, 6.23, 5.671], [-6.298, 0.898, 6.916], [-5.04, -0.002, 6.906], [-3.782, 0.884, 6.903], [-2.52, 0.005, 6.91], [-5.039, 3.564, 6.918], [-1.252, 0.898, 6.909], [-3.78, 4.453, 6.921], [-2.515, 3.567, 6.917], [0.002, 3.567, 6.942], [-6.302, -2.664, 6.933], [-0.001, 7.122, 6.937], [-1.254, 4.458, 6.941], [-5.036, -0.883, 8.163], [-3.768, 1.772, 8.145], [-5.035, 2.653, 8.161], [-2.528, -0.887, 8.169], [-6.3, 1.791, 8.181], [-2.507, 2.657, 8.156], [-1.247, 1.785, 8.169], [-3.78, -1.764, 8.18], [-6.284, -1.771, 8.196], [-1.272, 5.353, 8.211], [-0.002, 2.678, 8.224], [-7.543, 2.677, 8.234], [-1.251, 0.879, 9.363], [-6.306, 0.91, 9.395], [-5.069, 0.055, 9.421], [-2.484, 0.041, 9.43], [-5.003, 3.498, 9.414], [-2.539, 3.501, 9.418], [-3.776, 0.898, 9.442], [-3.779, 4.402, 9.43], [-6.24, -2.688, 9.494], [-7.548, 0.06, 9.525], [-7.544, -3.515, 9.513], [-1.301, 4.435, 9.517], [-3.752, 2.472, 10.692], [-5.414, -1.236, 10.74], [-2.167, 5.856, 10.774], [-3.785, 5.013, 10.869], [-0.501, 1.776, 11.297], [-6.919, 1.646, 11.502], [-1.751, -0.731, 13.005], [-4.479, -2.12, 13.234], [-7.39, -3.164, 13.75], [-7.665, -0.747, 13.932], [-2.868, 1.587, 14.342], [-5.714, 2.648, 14.787], [-5.668, 0.202, 14.807], [-1.072, 5.037, 15.513], [-4.036, 3.97, 16.001], [-6.968, -2.041, 16.553], [-2.467, 0.206, 16.986], [-2.31, 2.694, 17.08], [-5.344, 1.472, 17.435], [-0.624, 6.289, 18.2], [-0.531, 3.82, 18.377]]}, "structure_relaxed_in_r2scan": {"lattice_angstrom": [[0.0, 7.121, 0.0], [-7.553, -3.561, 0.0], [-1.263, 1.984, 30.323]], "species": ["Gd", "Si", "Gd", "Si", "Gd", "Gd", "Si", "Si", "Si", "C", "C", "C", "C", "C", "C", "C", "C", "C", "C", "C", "C", "C", "C", "C", "C", "C", "C", "C", "C", "C", "C", "C", "C", "C", "C", "C", "C", "C", "C", "C", "C", "C", "C", "C", "C", "C", "C", "C", "C", "C", "C", "C", "C", "C", "C", "C", "C", "C", "C", "C", "C", "C", "C", "C", "C", "C", "C", "C", "C", "C", "C", "C", "C", "C", "C", "C", "C", "C", "C", "C", "C", "C", "C", "C", "C", "C", "C", "C", "C", "C", "C", "C", "C", "C", "C", "C", "C", "C", "C", "C", "C", "C", "C", "C", "C", "C", "C", "C", "C", "C", "C", "C", "C", "C", "C", "C", "C", "C", "C", "C", "C", "C", "C", "C", "C", "C", "C", "C", "C", "C", "C", "C", "C", "C", "C", "C", "C", "C", "C", "C", "C", "C", "C", "C", "C", "C", "C", "C", "C", "C", "C", "C", "C", "C", "C", "C", "C", "C", "C", "C", "C", "C", "C", "C", "C", "C", "C", "C", "C", "C", "C", "C", "C", "C", "C", "C", "C", "Si", "Si", "Si", "C", "Gd", "Gd", "Si", "Gd", "Si", "Si", "Gd", "Si", "Si", "Gd", "Si", "Gd", "Si", "Si", "Gd", "Si", "Si"], "cartesian_positions_angstrom": [[-2.058, 2.847, -11.534], [-5.074, 1.999, -11.027], [-0.671, 6.534, -10.71], [-3.491, 0.332, -10.268], [-6.39, 0.194, -8.972], [-4.818, 4.128, -8.901], [-1.689, 3.925, -8.221], [-0.183, 0.642, -8.142], [-3.571, 0.251, -8.035], [-6.296, 1.81, -6.992], [-6.345, -1.724, -7.003], [-5.035, 2.638, -6.98], [-4.988, -0.925, -6.983], [-2.454, 2.624, -6.945], [-1.299, 5.381, -6.954], [-0.01, 6.234, -6.943], [-3.754, 1.796, -6.946], [-0.041, 2.717, -6.892], [-2.564, -0.892, -6.897], [-1.203, 1.745, -6.884], [-3.763, 5.294, -6.901], [-6.295, 0.901, -5.708], [-6.295, -2.674, -5.687], [-5.032, 3.551, -5.707], [-7.555, 0.04, -5.672], [-5.035, 0.012, -5.682], [-2.5, 3.545, -5.662], [-3.772, 4.414, -5.675], [-1.265, 4.472, -5.66], [-1.248, 0.873, -5.631], [0.002, 7.112, -5.646], [-3.766, 0.9, -5.645], [-2.519, 0.002, -5.633], [-6.295, -1.774, -4.422], [-5.037, -0.894, -4.421], [-1.262, 5.346, -4.401], [-6.288, 1.78, -4.415], [0.001, 2.68, -4.409], [-3.778, -1.789, -4.408], [-2.514, 2.664, -4.404], [-5.041, 2.674, -4.415], [-1.254, 1.781, -4.396], [-3.782, 1.787, -4.402], [0.008, 6.225, -4.401], [-2.521, -0.894, -4.396], [0.0, 0.0, -3.147], [-1.259, 4.451, -3.147], [0.0, 3.561, -3.147], [-1.259, 0.89, -3.147], [-5.036, 3.561, -3.147], [-6.294, 0.89, -3.147], [-5.036, 0.0, -3.147], [-6.294, -2.67, -3.147], [-2.518, 3.561, -3.147], [-3.777, 0.89, -3.147], [-2.518, 0.0, -3.147], [-3.777, 4.451, -3.147], [-6.294, -1.78, -1.888], [0.0, 6.231, -1.888], [-6.294, 1.78, -1.888], [0.0, 2.67, -1.888], [-3.777, -1.78, -1.888], [-5.036, 2.67, -1.888], [-3.777, 1.78, -1.888], [-5.036, -0.89, -1.888], [-1.259, 5.341, -1.888], [-2.518, 2.67, -1.888], [-1.259, 1.78, -1.888], [-2.518, -0.89, -1.888], [-5.036, 0.0, -0.629], [-6.294, -2.67, -0.629], [-5.036, 3.561, -0.629], [-6.294, 0.89, -0.629], [-2.518, 0.0, -0.629], [-3.777, 4.451, -0.629], [-2.518, 3.561, -0.629], [-3.777, 0.89, -0.629], [0.0, 0.0, -0.629], [-1.259, 4.451, -0.629], [0.0, 3.561, -0.629], [-1.259, 0.89, -0.629], [-3.777, 1.78, 0.629], [-5.036, -0.89, 0.629], [-3.777, -1.78, 0.629], [-5.036, 2.67, 0.629], [-1.259, 1.78, 0.629], [-2.518, -0.89, 0.629], [-1.259, 5.341, 0.629], [-2.518, 2.67, 0.629], [-6.294, -1.78, 0.629], [-7.553, 2.67, 0.629], [-6.294, 1.78, 0.629], [-7.553, -0.89, 0.629], [-2.518, 3.561, 1.888], [-3.777, 0.89, 1.888], [-2.518, 0.0, 1.888], [-3.777, 4.451, 1.888], [0.0, 3.561, 1.888], [-1.259, 0.89, 1.888], [0.0, 0.0, 1.888], [-1.259, 4.451, 1.888], [-5.036, 0.0, 1.888], [-6.294, -2.67, 1.888], [-5.036, 3.561, 1.888], [-6.294, 0.89, 1.888], [-1.259, 5.341, 3.147], [-2.518, 2.67, 3.147], [-1.259, 1.78, 3.147], [-2.518, -0.89, 3.147], [-6.294, 1.78, 3.147], [-7.553, -0.89, 3.147], [-6.294, -1.78, 3.147], [-7.553, 2.67, 3.147], [-3.777, 1.78, 3.147], [-5.036, -0.89, 3.147], [-3.777, -1.78, 3.147], [-5.036, 2.67, 3.147], [-3.776, 0.888, 4.402], [-3.776, 4.45, 4.403], [-5.036, 3.562, 4.403], [-6.294, 0.891, 4.406], [-2.515, -0.001, 4.405], [-2.517, 3.561, 4.406], [-1.258, 0.89, 4.403], [-1.257, 4.45, 4.412], [-6.295, -2.669, 4.41], [-7.551, 0.001, 4.412], [0.0, 0.001, 4.41], [-5.036, -0.002, 4.405], [-3.774, 1.782, 5.657], [-3.772, 5.339, 5.663], [-6.297, 1.784, 5.665], [-5.035, 2.672, 5.659], [-2.514, -0.892, 5.662], [-2.513, 2.67, 5.662], [-7.554, -0.891, 5.674], [-1.255, 5.342, 5.675], [-6.296, -1.778, 5.672], [-1.255, 1.78, 5.661], [-5.034, -0.895, 5.659], [0.001, 6.232, 5.674], [-6.296, 0.886, 6.915], [-5.033, -0.001, 6.915], [-3.777, 0.885, 6.909], [-2.516, 0.004, 6.914], [-5.033, 3.56, 6.918], [-1.253, 0.889, 6.912], [-3.778, 4.452, 6.923], [-2.52, 3.56, 6.922], [0.006, 3.564, 6.948], [-6.292, -2.672, 6.932], [-0.002, 7.127, 6.939], [-1.259, 4.443, 6.939], [-5.031, -0.883, 8.169], [-3.77, 1.758, 8.162], [-5.031, 2.652, 8.164], [-2.522, -0.891, 8.166], [-6.3, 1.797, 8.184], [-2.516, 2.652, 8.167], [-1.251, 1.796, 8.178], [-3.774, -1.764, 8.183], [-6.276, -1.775, 8.198], [-1.273, 5.341, 8.204], [0.003, 2.662, 8.222], [-7.55, 2.655, 8.216], [-1.239, 0.818, 9.309], [-6.314, 0.893, 9.37], [-5.071, 0.058, 9.438], [-2.482, 0.026, 9.438], [-5.001, 3.513, 9.407], [-2.551, 3.505, 9.42], [-3.771, 0.894, 9.461], [-3.778, 4.414, 9.423], [-6.238, -2.689, 9.482], [-7.546, 0.077, 9.515], [-7.54, -3.507, 9.454], [-1.311, 4.43, 9.504], [-3.775, 2.474, 10.722], [-5.452, -1.25, 10.755], [-2.121, 5.819, 10.771], [-3.793, 5.016, 10.845], [-0.639, 1.844, 11.28], [-6.698, 1.533, 11.684], [-1.658, -0.805, 12.985], [-4.411, -2.247, 13.159], [-7.288, -3.211, 13.677], [-7.578, -0.82, 13.898], [-2.828, 1.479, 14.321], [-5.69, 2.559, 14.814], [-5.601, 0.139, 14.787], [-1.009, 4.968, 15.497], [-3.982, 3.87, 15.96], [-6.939, -2.174, 16.525], [-2.385, 0.106, 16.95], [-2.232, 2.595, 17.034], [-5.268, 1.426, 17.474], [-0.603, 6.204, 18.245], [-0.489, 3.772, 18.363]]}}], "notes_on_the_results": {"notes": ["the search could add or remove atoms at the chemical potentials given, as if from a reservoir, and the interface energy includes what that gained; had the two crystals been their only source, with pure elements left over, the same cells would give 3.52 J/m², or less if those elements reacted in turn"]}, "run_times": ["structure search with the learned potential PET-MAD, 2 runs (187 to 198 atoms): 742 to 757 s each on 16 vCPUs (Intel Xeon).", "r²SCAN relaxation in our DFT code, 2 runs (187 to 198 atoms): 562 to 853 s each on 16 vCPUs (AMD EPYC).", "r²SCAN single point in our DFT code, 2 runs (187 to 198 atoms): 157 to 441 s each on 16 vCPUs (AMD EPYC, Intel Xeon)."]}